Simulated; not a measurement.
{"formula": "PtS2", "space_group": "R-3m", "property": "point defect", "of": {"defect": "P on S's site"}, "method": {"name": "r²SCAN+rVV10 supercell at one k-point, searched from several starting structures in PBEsol, corrected for its size, and set against HSE06's band edges", "program": "VASP 6.6.1, with our DFT code for the band edges and the permittivity, and pydefect 0.10.1 for the correction", "known_error": "Twenty-four acceptors' levels were 0.26 eV from measured ones on average, and mostly too deep; formation energies were 0.5 eV off for Schottky and Frenkel pairs, nearly all in halides, and a like calculation of neutral oxygen vacancies was 0.8 eV off."}, "notes": ["Charges from +1 to −1 were calculated, in a supercell of 48 atoms whose images lie 10.2 Å apart. There, at one mean-value k-point, away from Γ, VASP relaxed seven defect structures with PBEsol, and then, with r²SCAN+rVV10, the best at each charge that the defect held. A relaxation stops, often at its first step in the second functional, once it is predicted to gain under 4 meV more in the first or 8 meV in the second, and that gain is counted. One that runs out of steps may have up to 50 meV left. The size correction (after Kumagai and Oba) uses a static permittivity of 4.1 to 13.3 by axis.", "Only the nearest neighbours are listed, so longer bonds may be left out.", "The remaining notes are on the crystal's structure and ground state.", "The gap in r²SCAN+rVV10 is typically 20 to 30% too narrow, by our tests."], "caution": "Some of these results are doubtful; see the notes after them.", "values": {"host_band_gap_eV": 2.07, "stable_charges": [1, 0, -1], "transition_levels": [{"charges": "+1/0", "above_valence_band_eV": 0.4, "below_conduction_band_eV": 1.68}, {"charges": "0/-1", "above_valence_band_eV": 1.03, "below_conduction_band_eV": 1.04}], "formation_energy_with_fermi_level_at_valence_band_top_eV": {"+1": 1.24, "0": 1.63, "-1": 2.66}, "formation_energy_with_fermi_level_in_mid_gap_eV": 1.63, "growth_for_these_energies": {"favours_the_defect": "most", "chemical_potentials_from_elements_at_0_K_eV": {"P": -0.65, "S": -0.04}, "in_equilibrium_with": ["solid PtPS (structure by analogy)"]}, "unpaired_electrons": {"+1": 0, "0": 1, "-1": 0}, "capture_of_a_carrier": {"charge_before": 0, "captures": "electron", "zero_phonon_line_eV": 1.05, "relaxation_energy_eV": 0.18, "mean_phonon_energy_meV": 36, "huang_rhys_factor": 5.2, "classical_barrier_to_nonradiative_capture_eV": 1.02, "emission_peak_if_radiative_eV": 0.86, "emission_width_at_300_K_eV": 0.25}}, "structure": {"cell": {"a": 3.523, "c": 18.561}, "sites": [["Pt", "3a", 0, 0, 0], ["S", "6c", 0, 0, 0.4005]], "relaxed_in": "r²SCAN+rVV10", "starting_structure": "a calculated one from the Alexandria database"}, "ground_state": {"method": "r²SCAN+rVV10", "program": "our DFT code", "energy_above_hull_meV_per_atom": 38, "magnetic_order": "none"}, "notes_on_the_results": {"notes": ["Aligned by the mean electrostatic potential, HSE06's valence-band top lies 0.30 eV below r²SCAN+rVV10's, and its conduction-band bottom 0.28 eV above r²SCAN+rVV10's, whose gap is 1.49 eV with the supercell's settings. These values leave out spin–orbit coupling, which widens the ground state's gap by 0.03 eV. Unless it is said below, a deep level stays put while those edges move, so its depth changes by that edge's shift.", "At a charge of −1, it has 3 Pt at 2.39 Å, where S had 3 Pt at 2.39 Å. At a charge of 0, with one unpaired electron and 31% of the atoms' spin on one P, it has 3 Pt at 2.33 Å, where S had 3 Pt at 2.39 Å. At a charge of +1, it has 3 Pt at 2.29 Å, where S had 3 Pt at 2.39 Å.", "At a charge of 0 the defect can capture an electron from the conduction-band bottom, which frees 1.05 eV. The atoms then move, by 2.2 amu^½ Å in mass-weighted distance, and give 0.18 eV to phonons, so the emission peaks at 0.86 eV. By the forces that set off that motion, the phonons' mean energy is 36 meV, and so the Huang–Rhys factor is 5.2. That makes the band 0.19 eV wide at half its height in the cold, and 0.25 eV at 300 K. The two states' parabolas cross 1.0 eV up, which is the classical barrier to capture without light. Any error in HSE06's gap passes into these energies. Stiff modes rule the phonons' mean energy, so the Huang–Rhys factor is a lower bound. In our tests in GaN, this method's emission peaks were 0.15 to 0.9 eV too low.", "These further numbers aren't settled. At a charge of 0 the search for a trapped hole found one that is bound by 0.94 eV, but only 23% of it lies on its leading atom. The distortion that traps the hole costs 0.18 eV, so that its light would peak at 0.95 eV.", "The remaining notes are on the crystal's structure and ground state.", "The crystal lies 38 meV per atom above another structure of this formula, a measured one (COD 1541044) in space group P-3m1."]}, "run_times": {"this_property": ["Our DFT code, r²SCAN single point, 2 runs (3 atoms): 3 s (196 k-points) and 5 s (578 k-points) on 4 vCPUs (AMD EPYC).", "Our DFT code, r²SCAN single point with band energies, 3 runs (3 atoms, 196 k-points): from 3 s (bands at 100 k-points) to 5 s (bands at 70 k-points) on 4 vCPUs (AMD EPYC), summing to 11 s.", "Our DFT code, HSE06 single point with band energies (3 atoms, 196 k-points, bands at 6 k-points): 31 s on 16 vCPUs (AMD EPYC).", "Our DFT code, r²SCAN single point with band energies (3 atoms, 256 k-points, bands at 4 k-points): 5 s on 4 vCPUs (AMD EPYC).", "Our DFT code, r²SCAN DFPT Γ-point phonons, permittivity and Born charges with their ground state (3 atoms, 256 k-points, further k-points of its own for the field's response): 29 s on 4 vCPUs (AMD EPYC).", "pydefect, finite-size charge corrections, 14 runs: 2 to 4 s each on 4 vCPUs, summing to 34 s.", "Its runs, timed or not, include those on the perfect crystal, and any on an element, but not those behind its hull of competing phases."]}}